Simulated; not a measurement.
{"formula": "SrPbF6", "space_group": "Fm-3m", "property": "refractive index and optical absorption", "method": {"name": "r²SCAN by independent particles, moved to HSE06's gap, without excitons, local fields, phonons or spin–orbit coupling", "program": "dft", "known_error": "In our tests on 54 crystals with direct gaps over 1.2 eV, it missed the refractive index measured below the gap by 3% on average, while Abbe numbers were about a quarter too high, and absorption near the edge was often only half the measured."}, "notes": ["If p, d or f levels of Pb form a band edge, spin–orbit coupling mixes them, which can brighten a weak or forbidden transition, though not one that parity forbids.", "The onsets rest on HSE06's gap, which is too narrow in such halides, and leave out excitons, which lower a real edge and so take back part of that error. In our tests on five, that gap lay from 1.5 eV under the measured edge of absorption to 0.3 above it.", "The remaining notes are on the crystal's structure and ground state.", "The gap of a halide in r²SCAN is typically 25 to 35% too narrow, by our tests."], "structure": {"cell": {"a": 8.951}, "sites": [["Sr", "4a", 0, 0, 0], ["Pb", "4b", 0.5, 0.5, 0.5], ["F", "24e", 0.2688, 0, 0]], "relaxed_in": "r²SCAN", "starting_structure": "a calculated one from the Open Quantum Materials Database"}, "values": {"refractive_index_at_long_wavelengths": 1.38, "electronic_permittivity": 1.91, "refractive_index_at_589_nm": 1.39, "abbe_number": 53, "onset_of_direct_absorption_at_1_per_μm_eV": 6.59, "onset_above_band_gap_eV": 0.54, "onset_of_direct_absorption_at_10_per_μm_eV": 6.64, "direct_absorption_at_589_nm_per_μm": 0, "efficiency_of_an_ideal_solar_cell_0.5_μm_thick_by_direct_absorption_percent": 0.0}, "ground_state": {"method": "r²SCAN", "program": "dft", "energy_above_hull_meV_per_atom": 33, "magnetic_order": "none"}, "notes_on_the_results": {"notes": ["Every transition is moved up by 1.46 eV, which makes the least direct gap 6.11 eV, as in HSE06. The band gap in HSE06 is 6.04 eV, and without phonons nothing is absorbed between the two.", "The transition across r²SCAN's least direct gap, at Γ, is forbidden or nearly so: its Kane energy 2|p|²/m is under 0.01 eV. The first transition at that point whose mean Kane energy is 1 eV or more lies 0.50 eV higher.", "Direct absorption that is under 1 per μm, but can still matter in a thick piece, begins at the least direct gap of 6.11 eV.", "Up to 13 eV, the mean ε₂, smoothed by 0.1 eV, has peaks of 2.1 at 6.9 eV, 3.5 at 8.6 eV and 0.72 at 11.3 eV.", "The remaining notes are on the crystal's structure and ground state.", "The crystal lies 33 meV per atom above another structure of this formula, one built by analogy with a form of SrHfF₆, in space group P2_1/c."]}, "run_times": {"this_property": ["HSE06 single point with band energies (8 atoms, 3×3×3 k-mesh, bands at 4 k-points): 8 s on 16 vCPUs (AMD EPYC).", "r²SCAN single point with independent-particle optics (8 atoms, 5×5×5 k-mesh, 73 bands, k·p interpolation between the k-points): 13 s on 4 vCPUs (AMD EPYC).", "r²SCAN single point with independent-particle optics (8 atoms, 5×5×5 k-mesh, 1 k-point for the optics, 25 empty bands): 4 s on 4 vCPUs (AMD EPYC).", "Together these used 3.3 vCPU-minutes."]}}